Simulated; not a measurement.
{"material": "BiLuO₃/Ba₀.₅Sr₀.₅HfO₃ on Ba₀.₅Sr₀.₅HfO₃(001)", "family": "junctions of perovskite oxides", "design": {"substrate": "Ba0.5Sr0.5HfO3", "face": "001", "first": "BiLuO3", "second": "Ba0.5Sr0.5HfO3"}, "junction": "BiLuO₃/Ba₀.₅Sr₀.₅HfO₃ on Ba₀.₅Sr₀.₅HfO₃(001)", "structure": "perovskite", "substrate": "Ba₀.₅Sr₀.₅HfO₃", "face": "(001)", "method": {"program": "dft", "version": "0.2.0 for most permittivities and relaxations of superlattices", "settings": "PAW at 520 eV. Each layer is relaxed in r²SCAN as a strained bulk crystal. Its band edges are those of a dielectric-dependent hybrid, which is PBE0 with its share of exact exchange set once to the inverse of the layer's electronic permittivity in r²SCAN. r²SCAN adds the shifts from a finer k-mesh and from spin–orbit coupling. The potentials at the atoms of an r²SCAN superlattice line up the two layers, whose middles are held while the interfaces relax, and the barriers are the mean of its two interfaces'."}, "check_against_measurements": {"summary": "The barrier for holes was compared with five measured junctions (Schafranek et al., 2011; Treske et al., 2015; Baniecki et al., 2017; Kim et al., 2019; Hoffmann et al., 2026), which are too few for a verdict. Two of the five are photoemission values that their authors think 0.3 and 0.4 eV too small, and two more junctions were left out since laboratories disagree. Its mean error was 0.58 eV in a value, more than the measured values' mean size of 0.34 eV, and 0.43 eV in a change between two junctions, which beats predicting no change (0.73 eV) only through one of the five. Two barriers calculated as 1.1 eV were measured as 0.16 and 0.30 eV, and one calculated as −0.54 eV as 0.15 eV. HSE06, which hadn't been chosen beforehand, did better on the same five, with 0.37 eV in a value and 0.16 eV in a change. The barrier for electrons did worse than predicting no change, with a mean error of 1.2 eV on six junctions, whose values were derived from valence offsets and gaps, or from tunnelling fits that their authors call underestimates (Kim et al., 2017 and 2019; Cho et al., 2021). Alloys and the gaps are unchecked.", "properties": {"barrier for holes": {"bar": "missed, with too few cases, an error in a change of 0.43 eV, against a bar of 0.35 and 0.73 for predicting no change, and an error in a value of 0.58 eV, against a bar of 0.17", "least_change_taken_as_resolved": "0.75 eV"}}, "failed": {"barrier for electrons": "an error in a change of 0.83 eV, against a bar of 0.13 and 0.27 for predicting no change"}}, "warnings": "An alloy is one small ordered cell, the interfaces are undoped, and the atoms don't vibrate. Whether a layer could be grown, or would relax its strain, separate or take another structure, is untested. Each bulk layer keeps a centre of inversion, so a ferroelectric is calculated unpolarised. The superlattice's free planes can polarise. In five junctions with a titanate, barring their moves in the plane changed the r²SCAN line-up by up to 0.05 eV. Relaxed in the DFT code's r²SCAN, eleven alloys' lattice constants lay from 0.1% below to 0.8% above the interpolated ones, so an alloy's strains can be out by that much. Two B cations in equal amounts are in rock-salt order, whose gap may be far from a random alloy's. The layers share an AO plane at one interface and a BO₂ plane at the other, and the barriers are the mean of the two. Those planes leave no charge even where the cations' valences differ, so any electron gas is left out.", "definitions": "The barrier for electrons is the second layer's conduction edge less the first's, and that for holes is the first's valence edge less the second's. Of the four methods, the last is the result, and the only one that the check against measurements speaks of. The substrate only sets the lattice in the plane. Strain is positive under tension, against a lattice that in an alloy is interpolated linearly between calculated ones.", "barriers_from_the_first_layer_into_the_second_eV": {"r²SCAN": {"electrons": 0.505, "holes": 0.716}, "HSE06": {"electrons": 0.635, "holes": 0.965}, "dielectric-dependent hybrid": {"electrons": 0.785, "holes": 1.207}, "that hybrid with spin–orbit coupling": {"electrons": 1.249, "holes": 1.203}}, "calculated_alignment": "straddling (type I)", "layers": [{"material": "BiLuO₃", "is_an_ordered_model_of_an_alloy": false, "strains_along_the_cell_vectors_in_the_plane_percent": [-0.68, -0.68], "principal_strains_in_the_plane_percent": [-0.68, -0.68], "strain_along_the_growth_percent": 0.24, "mean_bonds_A": {"Lu–O": 2.225}, "mean_B_O_B_angles_degrees": {"in the plane": 137.7, "across the plane": 136.4}, "electronic_permittivity_r2scan": 5.45, "share_of_exact_exchange": 0.183, "orbitals_of_the_edges_r2scan": {"valence": {"O 2p": 0.767, "Lu 4f": 0.033, "Bi 6s": 0.183, "Bi 6p": 0.013}, "conduction": {"O 2s": 0.153, "O 2p": 0.151, "Lu 5s": 0.007, "Lu 6s": 0.024, "Lu 5d": 0.137, "Bi 6p": 0.527}}, "gap_eV": {"r²SCAN": 3.197, "HSE06": 3.823, "dielectric-dependent hybrid": 4.066, "that hybrid with spin–orbit coupling": 3.547}, "structure_before_relaxing_A": {"symbols": ["O", "O", "O", "O", "O", "O", "O", "O", "O", "O", "O", "O", "Lu", "Lu", "Lu", "Lu", "Bi", "Bi", "Bi", "Bi"], "cell": [[5.844, 0.0, 0.0], [0.0, 5.844, 0.0], [0.0, 0.0, 8.355126]], "positions": [[1.3149, 1.6071, -0.208884], [4.2369, 1.3149, 0.208884], [1.6071, 4.5291, -0.208884], [4.5291, 4.2369, 0.208884], [0.292192, 0.0, 2.088781], [2.629808, 2.922, 2.088781], [1.3149, 1.6071, 4.386447], [4.2369, 1.3149, 3.968679], [1.6071, 4.5291, 4.386447], [4.5291, 4.2369, 3.968679], [-0.292192, 0.0, 6.266344], [3.214192, 2.922, 6.266344], [0.0, 0.0, 0.0], [2.922, 2.922, 0.0], [0.0, 0.0, 4.177563], [2.922, 2.922, 4.177563], [2.922, 0.0, 2.088781], [0.0, 2.922, 2.088781], [2.922, 0.0, 6.266344], [0.0, 2.922, 6.266344]]}, "structure_after_relaxing_A": {"symbols": ["O", "O", "O", "O", "O", "O", "O", "O", "O", "O", "O", "O", "Lu", "Lu", "Lu", "Lu", "Bi", "Bi", "Bi", "Bi"], "cell": [[5.844, 0.0, 0.0], [0.0, 5.844, 0.0], [0.0, 0.0, 8.34121]], "positions": [[1.030191, 1.860773, 7.8004], [3.952191, 1.061227, 0.54081], [1.891809, 4.782773, 7.8004], [4.813809, 3.983227, 0.54081], [0.80005, 0.232024, 2.085303], [2.12195, 3.154024, 2.085303], [1.030191, 1.860773, 4.711415], [3.952191, 1.061227, 3.629795], [1.891809, 4.782773, 4.711415], [4.813809, 3.983227, 3.629795], [5.04395, -0.232024, 6.255908], [3.72205, 2.689976, 6.255908], [0.0, -0.0, -0.0], [2.922, 2.922, -0.0], [0.0, -0.0, 4.170605], [2.922, 2.922, 4.170605], [2.976789, -0.195546, 2.085303], [-0.054789, 2.726454, 2.085303], [2.867211, 0.195546, 6.255908], [0.054789, 3.117546, 6.255908]]}}, {"material": "Ba₀.₅Sr₀.₅HfO₃", "is_an_ordered_model_of_an_alloy": true, "strains_along_the_cell_vectors_in_the_plane_percent": [0.0, 0.0], "principal_strains_in_the_plane_percent": [0.0, 0.0], "strain_along_the_growth_percent": 0.06, "mean_bonds_A": {"Hf–O": 2.083}, "mean_B_O_B_angles_degrees": {"in the plane": 167.6, "across the plane": 164.3}, "electronic_permittivity_r2scan": 4.21, "share_of_exact_exchange": 0.237, "orbitals_of_the_edges_r2scan": {"valence": {"O 2p": 0.997}, "conduction": {"O 2p": 0.016, "Hf 5d": 0.984}}, "gap_eV": {"r²SCAN": 4.418, "HSE06": 5.423, "dielectric-dependent hybrid": 6.058, "that hybrid with spin–orbit coupling": 6.0}, "structure_before_relaxing_A": {"symbols": ["O", "O", "O", "O", "O", "O", "O", "O", "O", "O", "O", "O", "Hf", "Hf", "Hf", "Hf", "Ba", "Sr", "Ba", "Sr"], "cell": [[5.844, 0.0, 0.0], [0.0, 5.844, 0.0], [0.0, 0.0, 8.264]], "positions": [[1.3149, 1.6071, -0.206617], [4.2369, 1.3149, 0.206617], [1.6071, 4.5291, -0.206617], [4.5291, 4.2369, 0.206617], [0.292177, 0.0, 2.066], [2.629823, 2.922, 2.066], [1.3149, 1.6071, 4.338617], [4.2369, 1.3149, 3.925383], [1.6071, 4.5291, 4.338617], [4.5291, 4.2369, 3.925383], [-0.292177, 0.0, 6.198], [3.214177, 2.922, 6.198], [0.0, 0.0, 0.0], [2.922, 2.922, 0.0], [0.0, 0.0, 4.132], [2.922, 2.922, 4.132], [2.922, 0.0, 2.066], [0.0, 2.922, 2.066], [2.922, 0.0, 6.198], [0.0, 2.922, 6.198]]}, "structure_after_relaxing_A": {"symbols": ["O", "O", "O", "O", "O", "O", "O", "O", "O", "O", "O", "O", "Hf", "Hf", "Hf", "Hf", "Ba", "Sr", "Ba", "Sr"], "cell": [[5.844, 0.0, 0.0], [0.0, 5.844, 0.0], [0.0, 0.0, 8.269036]], "positions": [[1.339058, 1.582951, 7.994732], [4.294497, 1.372496, 0.001668], [1.549503, 4.471504, 8.267368], [4.504942, 4.261049, 0.274304], [0.161336, 0.234651, 2.067259], [2.685296, 2.762743, 2.067259], [1.339058, 1.582951, 4.408822], [4.294497, 1.372496, 4.13285], [1.549503, 4.471504, 4.136186], [4.504942, 4.261049, 3.860214], [5.682664, -0.234651, 6.201777], [3.158704, 3.081257, 6.201777], [-0.0, -0.0, 0.0], [2.922, 2.922, 0.0], [-0.0, -0.0, 4.134518], [2.922, 2.922, 4.134518], [2.949366, -0.027577, 2.067259], [0.038569, 2.882416, 2.067259], [2.894634, 0.027577, 6.201777], [-0.038569, 2.961584, 6.201777]]}}], "superlattice": {"thicknesses_A": {"Ba₀.₅Sr₀.₅HfO₃": 22.7, "BiLuO₃": 27.1}, "atoms_held": [1, 3, 6, 8, 11, 14, 17, 20, 23, 26, 29, 31, 34, 36, 39, 42, 45, 48, 51, 53, 56, 59, 63, 66, 70, 73, 76, 79, 82, 85, 89, 92, 95, 98, 102, 105, 108, 111, 115, 118], "structure_before_relaxing_A": {"symbols": ["O", "O", "O", "O", "O", "O", "O", "O", "O", "O", "O", "O", "O", "O", "O", "O", "O", "O", "O", "O", "O", "O", "O", "O", "O", "O", "O", "O", "O", "O", "O", "O", "O", "Hf", "Hf", "Hf", "Hf", "Hf", "Hf", "Hf", "Hf", "Hf", "Hf", "Hf", "Ba", "Ba", "Ba", "Sr", "Sr", "Sr", "Ba", "Ba", "Sr", "Sr", "Sr", "O", "O", "O", "O", "O", "O", "O", "O", "O", "O", "O", "O", "O", "O", "O", "O", "O", "O", "O", "O", "O", "O", "O", "O", "O", "O", "O", "O", "O", "O", "O", "O", "O", "O", "O", "O", "O", "O", "O", "Lu", "Lu", "Lu", "Lu", "Lu", "Lu", "Lu", "Lu", "Lu", "Lu", "Lu", "Lu", "Lu", "Bi", "Bi", "Bi", "Bi", "Bi", "Bi", "Bi", "Bi", "Bi", "Bi", "Bi", "Bi", "Bi"], "cell": [[5.844, 0.0, 0.0], [0.0, 5.844, 0.0], [0.0, 0.0, 49.848782]], "positions": [[1.339058, 1.582951, 49.574478], [1.339058, 1.582951, 7.994732], [1.339058, 1.582951, 16.263768], [4.294497, 1.372496, 8.270704], [4.294497, 1.372496, 16.53974], [1.549503, 4.471504, 49.847114], [1.549503, 4.471504, 8.267368], [1.549503, 4.471504, 16.536404], [4.504942, 4.261049, 8.54334], [4.504942, 4.261049, 16.812376], [0.161336, 0.234651, 2.067259], [0.161336, 0.234651, 10.336295], [0.161336, 0.234651, 18.605331], [2.685296, 2.762743, 2.067259], [2.685296, 2.762743, 10.336295], [2.685296, 2.762743, 18.605331], [1.339058, 1.582951, 4.408822], [1.339058, 1.582951, 12.677858], [1.339058, 1.582951, 20.946894], [4.294497, 1.372496, 4.13285], [4.294497, 1.372496, 12.401886], [4.294497, 1.372496, 20.670922], [1.549503, 4.471504, 4.136186], [1.549503, 4.471504, 12.405222], [1.549503, 4.471504, 20.674258], [4.504942, 4.261049, 3.860214], [4.504942, 4.261049, 12.12925], [4.504942, 4.261049, 20.398286], [5.682664, 5.609349, 6.201777], [5.682664, 5.609349, 14.470813], [3.158704, 3.081257, 6.201777], [3.158704, 3.081257, 14.470813], [3.158704, 3.081257, 22.739849], [0.0, 0.0, -0.0], [0.0, 0.0, 8.269036], [0.0, 0.0, 16.538072], [2.922, 2.922, 8.269036], [2.922, 2.922, 16.538072], [0.0, 0.0, 4.134518], [0.0, 0.0, 12.403554], [0.0, 0.0, 20.67259], [2.922, 2.922, 4.134518], [2.922, 2.922, 12.403554], [2.922, 2.922, 20.67259], [2.949366, 5.816423, 2.067259], [2.949366, 5.816423, 10.336295], [2.949366, 5.816423, 18.605331], [0.038569, 2.882416, 2.067259], [0.038569, 2.882416, 10.336295], [0.038569, 2.882416, 18.605331], [2.894634, 0.027577, 6.201777], [2.894634, 0.027577, 14.470813], [5.805431, 2.961584, 6.201777], [5.805431, 2.961584, 14.470813], [5.805431, 2.961584, 22.739849], [1.030191, 1.860773, 24.284341], [1.030191, 1.860773, 32.625551], [1.030191, 1.860773, 40.966761], [3.952191, 1.061227, 25.365961], [3.952191, 1.061227, 33.707171], [3.952191, 1.061227, 42.048381], [3.952191, 1.061227, 0.54081], [1.891809, 4.782773, 24.284341], [1.891809, 4.782773, 32.625551], [1.891809, 4.782773, 40.966761], [4.813809, 3.983227, 25.365961], [4.813809, 3.983227, 33.707171], [4.813809, 3.983227, 42.048381], [4.813809, 3.983227, 0.54081], [0.80005, 0.232024, 26.910454], [0.80005, 0.232024, 35.251664], [0.80005, 0.232024, 43.592874], [2.12195, 3.154024, 26.910454], [2.12195, 3.154024, 35.251664], [2.12195, 3.154024, 43.592874], [1.030191, 1.860773, 29.536566], [1.030191, 1.860773, 37.877776], [1.030191, 1.860773, 46.218986], [3.952191, 1.061227, 28.454946], [3.952191, 1.061227, 36.796156], [3.952191, 1.061227, 45.137366], [1.891809, 4.782773, 29.536566], [1.891809, 4.782773, 37.877776], [1.891809, 4.782773, 46.218986], [4.813809, 3.983227, 28.454946], [4.813809, 3.983227, 36.796156], [4.813809, 3.983227, 45.137366], [5.04395, 5.611976, 22.739849], [5.04395, 5.611976, 31.081059], [5.04395, 5.611976, 39.422269], [5.04395, 5.611976, 47.763479], [3.72205, 2.689976, 31.081059], [3.72205, 2.689976, 39.422269], [3.72205, 2.689976, 47.763479], [0.0, 0.0, 24.825151], [0.0, 0.0, 33.166361], [0.0, 0.0, 41.507571], [2.922, 2.922, 24.825151], [2.922, 2.922, 33.166361], [2.922, 2.922, 41.507571], [2.922, 2.922, -0.0], [0.0, 0.0, 28.995756], [0.0, 0.0, 37.336966], [0.0, 0.0, 45.678176], [2.922, 2.922, 28.995756], [2.922, 2.922, 37.336966], [2.922, 2.922, 45.678176], [2.976789, 5.648454, 26.910454], [2.976789, 5.648454, 35.251664], [2.976789, 5.648454, 43.592874], [5.789211, 2.726454, 26.910454], [5.789211, 2.726454, 35.251664], [5.789211, 2.726454, 43.592874], [2.867211, 0.195546, 22.739849], [2.867211, 0.195546, 31.081059], [2.867211, 0.195546, 39.422269], [2.867211, 0.195546, 47.763479], [0.054789, 3.117546, 31.081059], [0.054789, 3.117546, 39.422269], [0.054789, 3.117546, 47.763479]]}, "structure_after_relaxing_A": {"symbols": ["O", "O", "O", "O", "O", "O", "O", "O", "O", "O", "O", "O", "O", "O", "O", "O", "O", "O", "O", "O", "O", "O", "O", "O", "O", "O", "O", "O", "O", "O", "O", "O", "O", "Hf", "Hf", "Hf", "Hf", "Hf", "Hf", "Hf", "Hf", "Hf", "Hf", "Hf", "Ba", "Ba", "Ba", "Sr", "Sr", "Sr", "Ba", "Ba", "Sr", "Sr", "Sr", "O", "O", "O", "O", "O", "O", "O", "O", "O", "O", "O", "O", "O", "O", "O", "O", "O", "O", "O", "O", "O", "O", "O", "O", "O", "O", "O", "O", "O", "O", "O", "O", "O", "O", "O", "O", "O", "O", "O", "Lu", "Lu", "Lu", "Lu", "Lu", "Lu", "Lu", "Lu", "Lu", "Lu", "Lu", "Lu", "Lu", "Bi", "Bi", "Bi", "Bi", "Bi", "Bi", "Bi", "Bi", "Bi", "Bi", "Bi", "Bi", "Bi"], "cell": [[5.844, 0.0, 0.0], [0.0, 5.844, 0.0], [0.0, 0.0, 49.848782]], "positions": [[1.076761, 1.756346, 49.368049], [1.339058, 1.582951, 7.994732], [1.347206, 1.569716, 16.258221], [4.294497, 1.372496, 8.270704], [4.316345, 1.399966, 16.611902], [1.787853, 4.809934, 49.396938], [1.549503, 4.471504, 8.267368], [1.533385, 4.455856, 16.460803], [4.504942, 4.261049, 8.54334], [4.477314, 4.279003, 16.810102], [0.254751, 0.168023, 2.03122], [0.161336, 0.234651, 10.336295], [0.274167, 0.131447, 18.601663], [2.553121, 2.870869, 2.091041], [2.685296, 2.762743, 10.336295], [2.581317, 2.828395, 18.618448], [1.370238, 1.517003, 4.408909], [1.339058, 1.582951, 12.677858], [1.488315, 1.466866, 21.049872], [4.335023, 1.407734, 4.039067], [4.294497, 1.372496, 12.401886], [4.443652, 1.484246, 20.366341], [1.474467, 4.402777, 4.24835], [1.549503, 4.471504, 12.405222], [1.534253, 4.416337, 20.899729], [4.448207, 4.293486, 3.872767], [4.504942, 4.261049, 12.12925], [4.508992, 4.290764, 20.315831], [5.64568, 5.642684, 6.199186], [5.682664, 5.609349, 14.470813], [3.177087, 3.04931, 6.20309], [3.158704, 3.081257, 14.470813], [3.464314, 2.704245, 22.691176], [-0.070484, 0.002629, -0.027259], [0.0, 0.0, 8.269036], [0.004502, -0.011309, 16.54904], [2.922, 2.922, 8.269036], [2.902206, 2.928315, 16.542866], [-0.006252, -0.028105, 4.138674], [0.0, 0.0, 12.403554], [-0.023173, 0.017446, 20.689769], [2.897952, 2.908194, 4.129376], [2.922, 2.922, 12.403554], [2.992441, 2.962872, 20.664911], [2.925236, 5.777293, 2.106258], [2.949366, 5.816423, 10.336295], [2.942088, 5.832033, 18.619306], [0.007163, 2.80683, 2.184264], [0.038569, 2.882416, 10.336295], [-0.005975, 2.865572, 18.549722], [2.896671, 0.017662, 6.210175], [2.894634, 0.027577, 14.470813], [5.809288, 2.95436, 6.215785], [5.805431, 2.961584, 14.470813], [5.915758, 3.096928, 22.608547], [1.330943, 1.639322, 24.161092], [1.030191, 1.860773, 32.625551], [1.036824, 1.857707, 40.956162], [3.931254, 1.004576, 25.199843], [3.952191, 1.061227, 33.707171], [3.961054, 1.06812, 42.055564], [4.107083, 1.113144, 0.168016], [1.85006, 4.733543, 24.307896], [1.891809, 4.782773, 32.625551], [1.88994, 4.779772, 40.954332], [4.910038, 3.905636, 25.275881], [4.813809, 3.983227, 33.707171], [4.818315, 3.98503, 42.043479], [4.814234, 4.078754, 0.321828], [0.812626, 0.247585, 26.911155], [0.80005, 0.232024, 35.251664], [0.821266, 0.241856, 43.592288], [2.124096, 3.168193, 26.910131], [2.12195, 3.154024, 35.251664], [2.109992, 3.161944, 43.581534], [1.037013, 1.865237, 29.535481], [1.030191, 1.860773, 37.877776], [1.066216, 1.850752, 46.26855], [3.960062, 1.079098, 28.388829], [3.952191, 1.061227, 36.796156], [3.968554, 1.071653, 45.150705], [1.891665, 4.786705, 29.533167], [1.891809, 4.782773, 37.877776], [1.901876, 4.793557, 46.248729], [4.829041, 3.98542, 28.434896], [4.813809, 3.983227, 36.796156], [4.823545, 3.99986, 45.13037], [5.323084, 5.693072, 22.680459], [5.040588, 5.616541, 31.070213], [5.04395, 5.611976, 39.422269], [5.135965, 5.618782, 47.776422], [3.727234, 2.693311, 31.072823], [3.72205, 2.689976, 39.422269], [3.708463, 2.699299, 47.701699], [0.028636, -0.018883, 24.775805], [0.0, 0.0, 33.166361], [0.010077, 0.002595, 41.510961], [2.941056, 2.982888, 24.808023], [2.922, 2.922, 33.166361], [2.919582, 2.926152, 41.507768], [2.981996, 2.957247, -0.034014], [-0.004252, 0.011385, 28.984908], [0.0, 0.0, 37.336966], [0.039798, 0.001966, 45.680182], [2.928126, 2.928459, 28.990169], [2.922, 2.922, 37.336966], [2.909414, 2.944006, 45.662096], [2.955518, 5.67101, 26.844424], [2.976789, 5.648454, 35.251664], [3.000787, 5.66251, 43.611098], [5.804198, 2.73762, 26.91355], [5.789211, 2.726454, 35.251664], [5.77832, 2.733191, 43.593657], [2.77164, 0.422454, 22.884396], [2.85929, 0.194079, 31.0825], [2.867211, 0.195546, 39.422269], [2.894621, 0.241467, 47.811147], [0.060126, 3.12202, 31.081847], [0.054789, 3.117546, 39.422269], [0.042036, 3.095761, 47.826218]]}}, "run_times": ["r²SCAN relaxation of a strained layer in the DFT code, 4 runs (20 atoms): 77 to 240 s each on 16 vCPUs (AMD EPYC, Intel Xeon).", "r²SCAN bands and permittivity of a strained layer in the DFT code, 2 runs (20 atoms): 123 to 171 s each on 16 vCPUs (AMD EPYC, Intel Xeon).", "r²SCAN, HSE06, dielectric-dependent hybrid and spin–orbit levels of a strained layer in the DFT code, 2 runs (20 atoms): 161 to 259 s each on 16 vCPUs (AMD EPYC).", "r²SCAN relaxation of the superlattice (120 atoms): 668 s on 16 vCPUs (Intel Xeon)."]}